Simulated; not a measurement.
{"formula": "Ni(HSeO3)2·4H2O", "space_group": "C2/c", "property": "magnetic ground state among collinear orders", "method": {"name": "r²SCAN+U+rVV10 (U = 2.4 eV on Ni)", "program": "dft", "known_error": "On oxides and halides with a U in our tests, it told rightly whether a magnet has a net moment or is an antiferromagnet in 158 of 184, missed measured ordered moments by 0.3 μB on average, and gave an order to 10 of 11 that really have none. Its competing phases and elements may have used any of our builds. Put on one zero, their energies agreed within 0.13 meV per atom in nine of ten, but about one magnetic run in fifty ended in another state."}, "notes": ["The moments are spins alone, and a site's is that within a sphere whose radius is about 0.4 of its atom's shortest bond.", "In our tests on oxides of divalent Mn or Ni, the gap in r²SCAN with a U was mostly too narrow, by up to 1.8 eV."], "caution": "Some of these results are doubtful; see the notes after them.", "values": {"magnetic_order": "antiferromagnetic", "kind_of_order_is_decided_in_this_method": true, "net_moment_μB_per_formula_unit": 0.0, "site_moments_μB": {"Ni": [1.72, -1.72]}, "list_of_orders": [{"order": "spins opposed in all of the Ni–Ni pairs at 5.46 Å and half at 6.72 Å", "energy_meV_per_magnetic_atom": -2.5}, {"order": "the ground state's order (spins opposed in all of the Ni–Ni pairs at 5.46 Å and all at 6.72 Å)", "energy_meV_per_magnetic_atom": -2.4}, {"order": "spins opposed in all of the Ni–Ni pairs at 5.46 Å and none at 6.72 Å", "energy_meV_per_magnetic_atom": -2.4}, {"order": "spins opposed in half of the Ni–Ni pairs at 5.46 Å and all at 6.72 Å", "energy_meV_per_magnetic_atom": -1.3}, {"order": "parallel spins", "energy_meV_per_magnetic_atom": 0}]}, "structure": {"cell": {"a": 14.438, "b": 7.378, "c": 10.878, "beta": 126.67}, "sites": [["Ni", "4e", 0, 0.0315, 0.25], ["H", "8f", 0.0598, 0.3802, 0.3343], ["H", "8f", 0.0619, 0.3178, 0.8333], ["H", "8f", 0.175, 0.4315, 0.0659], ["H", "8f", 0.1812, 0.2293, 0.23], ["H", "8f", 0.2315, 0.4871, 0.9845], ["Se", "8f", 0.1346, 0.1327, 0.6087], ["O", "4e", 0, 0.3033, 0.25], ["O", "4e", 0, 0.7587, 0.25], ["O", "8f", 0.1102, 0.0421, 0.1855], ["O", "8f", 0.1408, 0.0302, 0.4762], ["O", "8f", 0.1565, 0.4689, 0.9671], ["O", "8f", 0.2138, 0.3548, 0.2433]], "relaxed_in": "r²SCAN+U+rVV10 (U = 2.4 eV on Ni)", "starting_structure": "a calculated one from the Materials Project"}, "ground_state": {"method": "r²SCAN+U+rVV10", "program": "dft", "energy_above_hull_meV_per_atom": 2}, "notes_on_the_results": {"notes": ["By their coarse meshes of k-points, the list's energies can be several meV off.", "In a separate calculation of its elastic constants at 0 K, a strain lowered the structure's energy, so it came out mechanically unstable. These values are for it undistorted.", "Spins are opposed in all of the Ni–Ni pairs at 5.46 Å and in all at 6.72 Å. The spins form alternating (001) layers, 4.4 Å apart.", "This is the lowest state found from ten collinear starts. The list's distances and energies, per Ni, are from rougher runs with fewer k-points, on the structure relaxed from parallel spins. With the full k-points, and relaxed only where that promised a gain, this state lies 2.4 meV per Ni below parallel spins. Relaxing this order promised next to no gain, so its structure is the one to which the parallel start relaxed. The order that is lowest in the list has no final run to set against this one, so the pattern of the opposed spins is in doubt. The list leaves out further states, from −1.3 up."]}}